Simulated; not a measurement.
{"step": "Ga–H + H on an anion → bare Ga + H₂, in a cell of charge +1", "site": "a dangling bond on Ga, backed by three N", "place": "0.9 Å into the GaN from interface 1, the Ga face, (0001), of GaN under Al₂SiO₅", "stack": "Al₂SiO₅ on GaN(0001)", "series": ["the step X–H + H on an anion → bare X + H₂, in a cell of charge +1 (X is the site's own atom), at the dangling bonds in a stack of Al₂SiO₅ on GaN(0001)"], "model": "The clean cell has 275 atoms and is 11.5 × 11.5 Å in the plane. It repeats 13 Å of GaN and 11 Å of amorphous Al₂SiO₅, with no vacuum. The cell is a periodic stack of 13 Å of GaN(0001), at its own r²SCAN lattice in the plane, and 11 Å of amorphous Al₂SiO₅, of about 2.8 g/cm³. The channel's two faces have 14 Ga–O, 7 N–Al, 5 N–Si, 3 N–H and 1 Ga–H bonds. The film has just enough oxygen to close every shell. The learned potentials NEP89 and PET-MAD melted the film and cooled it over about 110 ps, with restraints that kept the faces' chosen bonds, the layers and a small dipole, and kept it from crystallising. It was chosen from several such quenches for a clean gap and a weak field in the channel, in r²SCAN. r²SCAN made and undid 12 defects in it, to let it settle, and relaxed its atoms and its period. A real interface has many local structures, and this is only one model.", "method": "Plane-wave PAW DFT in our DFT code, with waves that fade out about a cutoff of 510 eV and end at 561, the one k-point (¼, ¼, ¼) and 0.01 eV of Gaussian smearing. A model of springs sketched routes for this step, with its possible partners and the sides from which they meet. A learned potential followed those, and proposed 4 routes. The meta-GGA r²SCAN took a single point at each one's top, and relaxed the ends of the lowest 3, with all atoms free in a fixed lattice. It ran a climbing-image nudged elastic band of five inner images on 3 of them, and the one with about the lowest top is given, with a preference for the named bonds and for low ends. The screened hybrid HSE06 then relaxed that route's ends and band again. The values in the double range-separated hybrid HISS are single points on HSE06's structures. A charge's periodic images are removed by this study's own solution of Komsa and Pasquarello's model for layered dielectrics. A band edge is the bulk's in the same functional, lined up by the potential in its layer. Every functional's start, top and end were solved with a search for lower electronic states. This is one step at one site of one model, and another mechanism can be lower. The energies have no vibrations, tunnelling or temperature.", "known_errors": "Against 10 measured activation energies of H₂'s reaction with dangling bonds and of the H's loss, with zero-point terms, HSE06 was 0.35 eV off on average (16% of their size). That missed our marks, but beat predicting no change between like cases. The others' mean misses were: HISS 0.36 eV (17%), r²SCAN 0.39 eV (18%). At the Si and Ge of a channel, its barriers counted from H₂ in the gas were on average 0.33 eV too low (21%), and its energies to free an H atom 0.48 eV too high (18%). Some of the measured barriers count from H₂ dissolved in the oxide, which could move that first error by 0.1 eV (6%) either way. Those are all in Si, SiGe, SiC or SiO₂, and no other material's, passivant's or step's energy was checked. In 162 cases drawn at random, a wider search from another seed found a top over 0.1 eV lower in r²SCAN for 11, by up to 1.05 eV (65% of its barrier). In 124 cases, VASP's r²SCAN barrier on the same structures differed by 0.01 eV on average (0.9%). A site alone was relaxed once from the clean stack's structure, with no search for lower forms. ", "notes": ["In r²SCAN another route's start, with the reactants placed otherwise, lies 0.99 eV under this one's, so the barrier from there is that much higher."], "conventions": "The reaction energy is the end's less the start's. Each is this route's own local minimum, with the reactants or the products side by side, and their lowest form can lie well under it. Atoms keep their numbers in the clean stack, but for added ones and the site's own H, which follow those, and z runs across the layers. Each near atom is given in one periodic image, so a bond may cross the cell's edge. An IAO charge is an atom's charge in our DFT code's intrinsic atomic orbitals. This thin cell's gap is wider than the bulk's, so it can hold a carrier on atoms that it would leave in a thick layer.", "bonds_in_HSE06": {"broken": ["Ga150–H276", "O175–H277"], "formed": ["H276–H277"]}, "barrier_eV": {"HSE06": 0.14, "HISS": 0.18, "r²SCAN": 0.09}, "reverse_barrier_eV": {"HSE06": 0.18, "HISS": 0.22, "r²SCAN": 0.16}, "reaction_energy_eV": {"HSE06": -0.04, "HISS": -0.04, "r²SCAN": -0.06}, "eV over the neutral dangling bond alone, H₂ in the gas and a hole at the valence edge of GaN": {"start": {"HSE06": -2.36, "HISS": -2.92, "r²SCAN": -1.72}, "top": {"HSE06": -2.22, "HISS": -2.74, "r²SCAN": -1.63}, "end": {"HSE06": -2.4, "HISS": -2.96, "r²SCAN": -1.78}}, "agreement_of_the_functionals": {"spread_of_the_barrier": "0.09 eV, or 64% of HSE06's barrier", "all_give_the_reaction_energy_one_sign": true}, "paths": {"HSE06": {"distance_along_it_angstrom": [0.0, 0.26, 0.53, 0.91, 1.52, 1.85, 2.15], "uncorrected_energy_eV": [0.0, 0.03, 0.14, 0.04, -0.01, -0.01, -0.02], "lengths_angstrom": {"Ga150–H276": [1.57, 1.59, 1.67, 1.83, 2.02, 2.08, 2.09], "O175–H277": [1.02, 1.06, 1.32, 1.67, 1.97, 2.19, 2.4], "H276–H277": [1.23, 1.15, 0.91, 0.79, 0.76, 0.76, 0.76]}}, "r²SCAN": {"distance_along_it_angstrom": [0.0, 0.45, 0.78, 1.14, 1.46, 1.79, 2.09], "uncorrected_energy_eV": [0.0, 0.1, 0.03, -0.03, -0.03, -0.04, -0.05], "lengths_angstrom": {"Ga150–H276": [1.57, 1.66, 1.79, 1.92, 2.01, 2.07, 2.08], "O175–H277": [1.04, 1.32, 1.63, 1.83, 1.97, 2.18, 2.41], "H276–H277": [1.2, 0.9, 0.8, 0.77, 0.76, 0.76, 0.76]}}}, "hydrogen's_vibrations_in_r²SCAN": {"moving_atoms_with_all_others_held": ["H276", "H277"], "harmonic_modes_per_cm": {"start": [508, 921, 1151, 1243, 2002, 2376], "top": [131, 421, 1133, 1167, 1666, 2292], "end": [394, 407, 488, 837, 845, 4144]}, "note": "The top's unstable mode needs atoms that are held here, so it isn't among these, and the top's zero-point term keeps a mode too many.", "zero_point_energy_to_add_eV": {"barrier": {"H": -0.086, "D": -0.061}, "reverse_barrier": {"H": -0.019, "D": -0.013}, "reaction_energy": {"H": -0.067, "D": -0.048}}}, "rates": {"about": "Estimates as (kT/h) exp(−barrier/kT), with any zero-point term above, and with no entropy or tunnelling. They are for atoms that already lie as at that end, so the supply of a reactant isn't in them. A barrier under 0.15 eV has none, nor has a path with no top between its ends, or an end that is held or that lies over a dip. The isotope ratio is from the harmonic partition functions of the modes above. An error of 0.1 eV is a factor of 18 at 125 °C, and of 6 at 400 °C.", "reverse at 125 °C": {"log10_per_second": {"HSE06": 10.9, "HISS": 10.4}, "spread_in_decades": 0.5, "rate_over_that_with_D_for_every_moving_H": 1.3}, "reverse at 400 °C": {"log10_per_second": {"HSE06": 11.9, "HISS": 11.6}, "spread_in_decades": 0.3, "rate_over_that_with_D_for_every_moving_H": 1.3}}, "electrons_in_HSE06": {"gap of GaN, eV": 3.21, "start": {"iao_charges": {"H276": -0.17, "H277": 0.35, "Ga150": 0.72, "O175": -0.72}}, "top": {"iao_charges": {"H276": -0.1, "H277": 0.24, "Ga150": 0.82, "O175": -0.81}}, "end": {"iao_charges": {"H276": 0.08, "H277": 0.06, "Ga150": 0.91, "O175": -0.9}}}, "ends_in_HSE06": {"start": [{"atom": "H276", "bonds_angstrom": {"Ga150": 1.57}}, {"atom": "H277", "bonds_angstrom": {"O175": 1.022}}, {"atom": "Ga150", "bonds_angstrom": {"H276": 1.57, "N132": 1.926, "N134": 1.938, "N135": 1.947}, "bond_angles_degrees": [97.6, 107.1, 110.7, 111.9, 114.2, 114.7]}, {"atom": "O175", "bonds_angstrom": {"H277": 1.022, "Si272": 1.822, "Al170": 1.963, "Al172": 1.972}, "bond_angles_degrees": [94.0, 104.5, 105.4, 108.5, 118.2, 121.7]}], "end": [{"atom": "H276", "bonds_angstrom": {"H277": 0.758}}, {"atom": "H277", "bonds_angstrom": {"H276": 0.758}}, {"atom": "Ga150", "bonds_angstrom": {"N132": 1.878, "N135": 1.887, "N134": 1.896}, "bond_angles_degrees": [116.3, 116.6, 119.6]}, {"atom": "O175", "bonds_angstrom": {"Si272": 1.705, "Al172": 1.839, "Al170": 1.841}, "bond_angles_degrees": [109.0, 118.0, 120.0]}]}, "near_atoms_in_HSE06_angstrom": {"start": {"H277": [-0.16, 0.26, 0.21], "H276": [0.41, -0.6, -0.46], "O175": [-0.37, 0.7, 1.12], "Ga150": [0.34, -0.3, -2.0], "Al170": [0.36, -0.8, 2.15], "O198": [1.94, -0.51, 1.59], "Si272": [-2.18, 0.68, 1.26], "Al172": [0.55, 2.44, 1.04], "O162": [-2.44, 0.88, -0.26], "O247": [-0.43, -2.31, 1.8], "N135": [0.75, 1.54, -2.48], "N132": [-1.43, -0.78, -2.59], "O244": [-2.63, -0.73, 1.82], "O159": [-0.66, 3.2, -0.02], "O161": [-1.67, -2.9, -0.18], "N134": [1.74, -1.52, -2.56], "O196": [0.04, 0.06, 3.55], "Ga146": [-1.84, -2.57, -1.98], "O214": [-2.48, 1.81, 2.31], "O164": [1.24, -3.65, -0.17], "O270": [0.68, 2.89, 2.65], "Ga149": [1.27, -3.31, -2.02], "Ga120": [0.79, 1.54, -4.47], "Ga117": [-1.42, -0.76, -4.54], "Ga119": [1.71, -1.52, -4.52], "N105": [0.37, -0.24, -5.11]}, "top, those over 0.1 Å from the start": {"H277": [0.0, 0.0, 0.0], "Ga150": [0.32, -0.28, -2.1]}, "end, those over 0.1 Å from the start": {"H277": [-0.03, -1.2, -0.37], "H276": [0.71, -1.08, -0.32], "Ga150": [0.33, -0.28, -2.21], "Al170": [0.29, -0.7, 2.03], "O198": [1.91, -0.5, 1.48], "Si272": [-2.09, 0.72, 1.22], "Al172": [0.5, 2.31, 1.02], "O162": [-2.57, 0.98, -0.25]}}, "other_routes_in_r²SCAN": ["Its top lies 0.12 eV over the given one's.", "Its top lies 0.13 eV over the given one's."], "run_times": ["r²SCAN relaxation in our DFT code (275 atoms): 123 s on 16 vCPUs (AMD EPYC).", "r²SCAN single point with a search for lower states in our DFT code, 5 runs (274 to 276 atoms): 134 to 356 s each on 16 vCPUs (AMD EPYC, Intel Xeon).", "sketches of the reaction's routes from a model of springs: 5 s on 2 vCPUs (AMD EPYC).", "searches for saddles and their ends with a learned potential, and not DFT (276 atoms): 24 s on one shared H100.", "r²SCAN single point in our DFT code, 4 runs (276 atoms): 79 to 95 s each on 16 vCPUs (AMD EPYC 9755, Intel Xeon 6975P-C).", "r²SCAN relaxation of a reaction's end in our DFT code, 7 runs (274 to 276 atoms): 112 to 431 s each on 16 vCPUs (AMD EPYC, Intel Xeon).", "r²SCAN elastic band in our DFT code, 3 runs (276 atoms): 935 to 2,839 s each on 16 vCPUs (AMD EPYC, AMD EPYC 9755, Intel Xeon).", "HSE06 relaxation in our DFT code (275 atoms): 426 s on 16 vCPUs (AMD EPYC).", "HSE06 single point with a search for lower states in our DFT code (275 atoms): 43 s on one H200.", "HSE06 relaxation of a reaction's end in our DFT code, 2 runs (276 atoms): 314 to 852 s each on 16 vCPUs (AMD EPYC, Intel Xeon).", "HSE06 elastic band in our DFT code (276 atoms): 6,606 s on 32 vCPUs (Intel Xeon).", "HSE06 single point with a search for lower states in our DFT code, 4 runs (274 to 276 atoms): 38 to 40 s each on one H100.", "HSE06 relaxation of a reaction's end in our DFT code (274 atoms): 26 s on one H100.", "HISS single point with a search for lower states in our DFT code, 5 runs (274 to 276 atoms): 53 to 75 s each on one H100.", "r²SCAN displacements of hydrogen in our DFT code, 3 runs (276 atoms): 465 to 2,361 s each on 16 vCPUs (Intel Xeon)."]}